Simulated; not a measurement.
{"formula": "SrY2PdO5", "space_group": "P4/mbm", "property": "refractive index and optical absorption", "method": {"name": "r²SCAN by independent particles, moved to HSE06's gap, without excitons, local fields, phonons or spin–orbit coupling", "program": "dft", "known_error": "In our tests on 54 crystals with direct gaps over 1.2 eV, it missed the refractive index measured below the gap by 3% on average, while Abbe numbers were about a quarter too high, and absorption near the edge was often only half the measured."}, "notes": ["If this gap lies between the filled and the empty d levels of Pd, excitations within that shell can absorb light far below it.", "The onsets share the error of HSE06's gap. We have no test on such crystals, and in our tests on nine compounds of Pd, Pt or Ir without moments, none an oxide, fluoride or chloride, HSE06 missed the measured gap by 0.3 eV on average, either way.", "Coordinates of k are in the reciprocal axes of the conventional cell.", "The remaining notes are on the crystal's structure and ground state.", "In our tests on compounds of Rh, Ir, Pd, Pt or Au with oxygen or a halogen, the gap in r²SCAN was typically 30 to 50% narrower than HSE06's, which may itself be too wide."], "values": {"refractive_index_at_long_wavelengths": 2.1, "electronic_permittivity": 4.4, "refractive_index_at_589_nm": 2.15, "refractive_index_at_589_nm_by_polarisation": {"across c": 2.12, "along c": 2.2}, "birefringence_at_long_wavelengths": 0.07, "birefringence_at_589_nm": 0.082, "abbe_number": 31, "onset_of_direct_absorption_at_1_per_μm_eV": 4.26, "onset_above_band_gap_eV": 0.23, "onset_of_direct_absorption_at_10_per_μm_eV": 4.44, "direct_absorption_at_589_nm_per_μm": 0, "efficiency_of_an_ideal_solar_cell_0.5_μm_thick_by_direct_absorption_percent": 0.0}, "structure": {"cell": {"a": 6.458, "c": 5.795}, "sites": [["Sr", "2a", 0, 0, 0], ["Y", "4h", 0.173, 0.673, 0.5], ["Pd", "2d", 0, 0.5, 0], ["O", "2b", 0, 0, 0.5], ["O", "8k", 0.3556, 0.8556, 0.2542]], "relaxed_in": "r²SCAN", "starting_structure": "a calculated one from the Alexandria database"}, "ground_state": {"method": "r²SCAN", "program": "dft", "energy_above_hull_meV_per_atom": 56, "magnetic_order": "none"}, "notes_on_the_results": {"notes": ["Every transition is moved up by 1.42 eV, which makes the least direct gap 4.21 eV, as in HSE06. The band gap in HSE06 is 4.03 eV, and without phonons nothing is absorbed between the two.", "The transition across r²SCAN's least direct gap, at a point near k = (0.2, 0.2, 0.4), is forbidden or nearly so: its Kane energy 2|p|²/m is under 0.01 eV. The first transition at that point whose mean Kane energy is 1 eV or more lies 2.42 eV higher.", "The polarisations' onsets lie close together: their spread, from where one reaches 1 per μm to where all do, is 0.04 eV.", "Up to 11 eV, the mean ε₂, smoothed, has 5 peaks, of which the lowest in energy and the most prominent are 0.97 at 4.5 eV, 6.9 at 6.6 eV, 6.7 at 7.7 eV and 5.3 at 9.6 eV."]}, "run_times": {"this_property": ["HSE06 single point with band energies (18 atoms, 36 k-points, bands at 8 k-points): 51 s on 16 vCPUs (AMD EPYC).", "r²SCAN single point with independent-particle optics, 2 runs (18 atoms, 72 k-points): 20 s (1 k-point for the optics, 69 empty bands) and 4.6 min (93 empty bands) on 4 vCPUs (AMD EPYC).", "Together these used 33 vCPU-minutes."]}}